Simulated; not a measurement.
{"formula": "MgHg2S3", "space_group": "Cmc2_1", "property": "point defect", "of": {"defect": "Mg vacancy"}, "method": {"name": "HSE06 supercell at one k-point, with the atoms held where r²SCAN+rVV10 left them after a search in PBEsol, and corrected for its size", "program": "VASP 6.6.1, with our DFT code for the band gap and the permittivities, and pydefect 0.10.1 for the correction"}, "notes": ["Charges from +4 to −2 were calculated, in a supercell of 48 atoms whose images lie 9.8 Å apart. There, at one mean-value k-point, away from Γ, VASP relaxed 42 defect structures with PBEsol, and then, with r²SCAN+rVV10, the best at each charge that the defect held. A relaxation stops, often at its first step in the second functional, once it is predicted to gain under 4 meV more in the first or 8 meV in the second, and that gain is counted. One that runs out of steps may have up to 50 meV left. The size correction (after Kumagai and Oba) uses a static permittivity of 12.3 to 14.3 by axis.", "Only the nearest neighbours are listed, so longer bonds may be left out.", "The remaining notes are on the crystal's structure and ground state.", "Without spin–orbit coupling, a narrow gap in r²SCAN+rVV10 of a compound of Sb, Te, Hg or Tl can be too wide as well as too narrow."], "caution": "Some of these results are doubtful; see the notes after them.", "structure": {"cell": {"a": 12.297, "b": 7.113, "c": 6.719}, "sites": [["Mg", "4a", 0, 0.1656, 0], ["Hg", "8b", 0.1652, 0.3282, 0.4989], ["S", "4a", 0, 0.1514, 0.3625], ["S", "8b", 0.1608, 0.3306, 0.8799]], "relaxed_in": "r²SCAN+rVV10", "starting_structure": "a calculated one from the Alexandria database"}, "values": {"host_band_gap_eV": 1.75, "stable_charges": [4, 2, 0, -2], "further_charges_may_be_stable": true, "transition_levels": [{"charges": "+4/+2", "above_valence_band_eV": 0.6, "below_conduction_band_eV": 1.15}, {"charges": "+2/0", "above_valence_band_eV": 0.94, "below_conduction_band_eV": 0.81}, {"charges": "0/-2", "above_valence_band_eV": 1.15, "below_conduction_band_eV": 0.6}]}, "ground_state": {"method": "r²SCAN+rVV10", "program": "our DFT code", "energy_above_hull_meV_per_atom": 53, "magnetic_order": "none"}, "notes_on_the_results": {"notes": ["VASP then ran HSE06 on seven of the defect's structures and on the perfect cell, with the atoms held. Those are the states that were stable in r²SCAN or might become so, and the hybrid hasn't tested any other charge. The valence-band top is the perfect cell's highest level, moved by r²SCAN's step from its k-point to the true top, and the gap of 1.8 eV is HSE06's by our DFT code. These values leave out spin–orbit coupling, which narrows the ground state's gap by 0.03 eV.", "As the Fermi level rises through the gap, the defect's charge goes from +4 to +2, then 0, then −2. (+4/+2) lies 0.60 eV above the valence-band top and 1.15 eV below the conduction-band bottom. It takes more than one electron at once, and there the charge +3 lies at most 0.60 eV higher (which is what a free hole adds to the charge of +2), so the size of any negative U isn't known. (+2/0) lies 0.94 eV above the valence-band top and 0.81 eV below the conduction-band bottom. It takes more than one electron at once (negative U), and there the charge +1 lies 0.39 eV higher. (0/−2) lies 1.15 eV above the valence-band top and 0.60 eV below the conduction-band bottom. It takes more than one electron at once (negative U), and there the charge −1 lies 0.54 eV higher.", "Counting from the valence-band top, the study from r²SCAN+rVV10's energies, in the same gap, has (+4/+2) at 0.41 eV; (+2/0) at 0.83 eV; (0/−2) at 1.01 eV.", "At a charge of −2, its 4 nearest S (at first 2.44 Å away) move about 0.2 Å inwards. At a charge of 0, one S atom nearby moves 1.0 Å towards the site, and then has 1 S at 2.08 Å, while one other S atom moves 0.9 Å. At a charge of +2, one S atom nearby moves 2.1 Å, into the empty site, and then has 2 S at 2.08 Å. At a charge of +4, one S atom nearby moves 2.1 Å, into the empty site, and then has 2 S at 1.98 to 2.11 Å, while one other S atom moves 2.0 Å towards the site, and 4 atoms have between them formed 3 S–S bonds of 1.98 to 2.11 Å.", "At a charge of +2 at least one starting structure didn't settle, or rearranged the whole cell, and is left out. At a charge of 0 or above, the vacancy's holes can bond the anions around it in many ways. So further starting structures brought those anions together, or moved one towards the empty site. The most promising new structures, if any, were also relaxed in r²SCAN+rVV10, and count where it finds them clearly lower. A still lower one isn't ruled out."], "on_the_method": {"known_error": "This sort of defect wasn't checked systematically, but donors' levels deeper than 0.1 eV were 0.3 eV from measured ones on average, and anion vacancies' 0.5 eV."}}, "run_times": {"this_property": ["Our DFT code, r²SCAN single point, 2 runs (12 atoms): 12 s (36 k-points) and 14 s (128 k-points) on 4 vCPUs (AMD EPYC).", "Our DFT code, r²SCAN single point with band energies, 2 runs (12 atoms, 36 k-points): 11 s (bands at 4 k-points) and 29 s (bands at 57 k-points) on 4 vCPUs (AMD EPYC).", "Our DFT code, HSE06 single point (12 atoms, 64 k-points): 79 s on 16 vCPUs (AMD EPYC).", "Our DFT code, r²SCAN single point with band energies (12 atoms, 64 k-points, bands at 4 k-points): 18 s on 4 vCPUs (AMD EPYC).", "Our DFT code, r²SCAN DFPT Γ-point phonons, permittivity and Born charges with their ground state (12 atoms, 96 k-points, 288-point k-mesh for the density and further k-points of its own for the field's response): 2.7 min on 16 vCPUs (AMD EPYC).", "pydefect, finite-size charge corrections, 50 runs: 2 to 4 s each on 4 vCPUs, summing to 2.0 min.", "Its runs, timed or not, include those on the perfect crystal, and the semilocal search for the defect's structures."]}}